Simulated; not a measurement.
{"material": "amorphous Si₅₁B₃₉P₁₀ oxide", "nominal_atomic_percent": {"B": 13.66, "O": 64.97, "P": 3.5, "Si": 17.86}, "how_its_cells_were_made": "The learned potential PET-MAD-S 1.6 cooled 6 melts of about 100 atoms (starting temperature 4000 to 4500 K) at 110 to 120 K/ps, with its pressure corrected to DFT's, to 45% of their starting temperature, and then to 300 K in a few ps. VASP, in r²SCAN+rVV10 without spin, then relaxed each glass's atoms and volume at 0 K. Springs kept the hot anions from pairing. So fast a quench leaves more disorder than a real glass has, and the composition may really crystallise or unmix.", "caution": "Some of these results are doubtful; see the notes after them.", "cell": "Number 4 of 6. One cell's values scatter about the glass's.", "atoms_in_the_cell": {"B": 13, "O": 63, "P": 3, "Si": 18}, "structure": {"method": "A learned potential's quench, last relaxed in r²SCAN+rVV10 by our DFT code.", "cubic_cell_side_angstrom": 11.264, "positions_angstrom": {"B": [[8.18, 10.29, 6.82], [8.28, 8.04, 10.84], [6.36, 5.4, 6.7], [10.51, 6.25, 8.39], [10.96, 7.99, 6.75], [3.42, 8.51, 2.82], [2.87, 2.1, 3.28], [10.01, 9.68, 2.64], [8.29, 11.2, 9.13], [3.82, 8.89, 6.51], [4.5, 1.48, 5.05], [9.43, 2.58, 5.23], [7.31, 2.29, 9.06]], "O": [[4.13, 9.88, 7.52], [0.13, 10.59, 10.61], [4.76, 8.89, 5.46], [11.03, 5.88, 3.57], [2.45, 9.22, 5.89], [0.5, 10.66, 5.44], [7.13, 8.52, 4.37], [6.77, 9.71, 1.62], [10.15, 8.38, 3.05], [6.89, 10.26, 6.37], [9.64, 5.43, 9.01], [4.52, 10.92, 1.76], [3.62, 2.76, 10.31], [5.56, 6.86, 0.15], [2.03, 3.77, 8.35], [2.62, 11.11, 11.23], [8.34, 3.17, 9.03], [7.15, 8.62, 10.27], [6.86, 6.02, 3.44], [6.02, 2.71, 9.29], [10.03, 3.72, 4.77], [4.06, 2.06, 3.88], [7.56, 5.13, 7.42], [3.17, 6.14, 9.05], [6.75, 4.73, 1.23], [5.76, 1.75, 5.45], [5.13, 5.55, 7.65], [8.52, 10.27, 8.15], [5.12, 7.69, 8.97], [1.88, 11.08, 7.46], [6.03, 4.3, 5.84], [7.48, 0.97, 8.8], [10.05, 10.74, 3.5], [1.63, 1.61, 3.72], [8.86, 11.12, 10.36], [3.61, 7.53, 7.05], [0.39, 9.05, 7.37], [9.51, 8.57, 10.54], [6.5, 6.65, 6.0], [5.1, 0.62, 10.64], [8.15, 2.56, 5.69], [11.18, 7.83, 5.42], [4.02, 1.18, 8.33], [10.17, 1.43, 5.26], [8.17, 6.94, 0.39], [1.2, 1.74, 10.05], [6.86, 3.35, 3.54], [0.61, 6.15, 8.58], [9.21, 10.27, 5.93], [0.6, 1.13, 1.23], [10.13, 7.22, 7.5], [4.56, 9.31, 10.92], [4.73, 8.64, 2.68], [8.93, 6.74, 4.8], [2.63, 2.71, 2.04], [2.21, 8.39, 2.87], [0.01, 3.43, 2.46], [8.96, 4.61, 2.55], [3.7, 0.64, 5.77], [7.13, 5.31, 9.97], [1.62, 4.49, 10.56], [5.8, 10.6, 3.84], [9.82, 10.04, 1.35]], "P": [[5.59, 9.99, 2.42], [1.32, 9.98, 6.53], [4.3, 6.7, 8.13]], "Si": [[10.24, 11.12, 5.04], [1.06, 2.24, 2.3], [10.33, 7.22, 4.16], [5.6, 8.17, 10.46], [7.34, 6.94, 4.68], [6.9, 5.92, 0.16], [10.34, 4.42, 3.35], [4.73, 1.82, 9.63], [2.1, 3.06, 9.86], [6.7, 3.05, 5.14], [4.18, 10.81, 0.14], [6.15, 9.55, 5.11], [7.35, 4.66, 2.73], [1.13, 0.49, 11.09], [3.54, 0.09, 7.28], [8.15, 4.79, 8.84], [9.91, 10.07, 11.02], [1.8, 5.23, 9.1]]}}, "density": {"method": "The volume that VASP's r²SCAN+rVV10 gave after the learned potential's quench.", "known_error": "It was 4% from the measured density (root mean square) in 45 oxide glasses and dense films.", "g_per_cm3": 2.03}, "thermal_conductivity": {"method": "Calculated by the harmonic theory of Allen and Feldman, in r²SCAN+rVV10 without spin, by our plane-wave PAW DFT code. That relaxed the cell's atoms again at its volume, to 0.003 eV/Å, and found its force constants by perturbation theory, at 500 eV and Γ. They were interpolated to 4×4×4 wavevectors, with the long-ranged forces of the Born charges. A mode's diffusivity sums its couplings to the others by the heat flux, and we gave that sum's delta function a Gaussian's standard deviation of 1.7 meV, which is four spacings of the lower half of the modes. The modes have Bose–Einstein statistics, and the structure is frozen at every temperature. Anharmonicity, the long free paths of sound waves, any electrons' heat and a film's interfaces are left out.", "known_error": "It usually reads low, and it failed its check on films. For about 55 bulk oxide glasses at room temperature, it gave a median 0.8 of the measured value, and 0.65 to 1.1 for eight in ten. About a quarter of those were measured as diffusivities, which we multiplied by our own heat capacities. For 19 oxide and nitride films the median was 0.8 too, but that range was 0.5 to 1.6, and it predicted the changes between one laboratory's films no better than assuming none. In–Zn and In–Ga–Zn oxides read 0.45 to 0.75, and no oxide of Hf or Zr could be checked. Other temperatures are nearly unchecked, and the cold values can be much lower still, as Si₃N₄'s was at 100 K.", "at_300_k_w_per_m_k": 0.693, "along_x_y_and_z_at_300_k_w_per_m_k": [0.731, 0.721, 0.628], "by_temperature_w_per_m_k": {"100 K": 0.344, "150 K": 0.472, "200 K": 0.566, "250 K": 0.637, "300 K": 0.693, "400 K": 0.774, "500 K": 0.828, "600 K": 0.865}}, "dielectric_response": {"method": "Perturbation theory in r²SCAN+rVV10 by our DFT code, on a shifted 2×2×2 mesh, with the ions' part from the harmonic modes at Γ. One soft mode can dominate that part in a cell.", "known_error": "These weren't themselves checked against measurements. In 356 oxide cells both constants were a median 2% above those of a method in VASP, whose static constant erred by about 25% against measured oxides. That one was 1.6 to 1.8 times too high for five of nine films with much La or Zr, and only 0.4 to 0.6 of the four highest measured constants, those of Nb₂O₅, SrTa₂O₆, LaLuO₃ and a bismuth borate.", "electronic_dielectric_constant": 2.09, "static_dielectric_constant": 3.62, "mean_born_charges_e": {"B": 2.23, "O": -1.54, "P": 3.47, "Si": 3.19}}, "notes_on_the_results": {"caution": ["In this cell, as last relaxed in r²SCAN+rVV10 by our DFT code, boron has only two neighbours within 2 Å at 1 of 13 sites. The learned potential's fast quench often leaves such atoms, which a real glass needn't have. In r²SCAN+rVV10, cells with them typically have a harmonic mode at 1,800 to 2,100 cm⁻¹, which cells without them lack."]}, "run_times": ["r²SCAN+rVV10 relaxation, perturbation theory with a field and Allen–Feldman sums in our DFT code (97 atoms): 371 s on 16 vCPUs (AMD EPYC)."]}